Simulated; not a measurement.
{"material": "amorphous SiO₂/largely crystalline HfO₂ with an oxide layer of 75% Pm and 25% Sn", "family": "dipole layers between amorphous silica and largely crystalline hafnia", "design": {"dopant": "Sn", "codopant": "Pm", "share": 75}, "added_cations_1e14_per_cm2": {"Pm": 5.44, "Sn": 1.81}, "method": "Learned potentials made this structure. NEP89 quenched the two films, and PET-MAD relaxed them, and then, with every mass set to 25 u, melted the middle of the stack at 5000 K, held it at 3200 K for 4.5 ps, cooled it to 1400 K in 9 ps and then to 100 K, and relaxed it. r²SCAN in our DFT code at 500 eV (PAW, Γ point, dipole correction) then relaxed it for up to 12 steps, towards 0.12 eV/Å. Atoms tagged 0 stayed where the potentials put them, and those tagged 2 moved as one body. The undoped stacks' and crystalline oxides' values were calculated beforehand in our DFT code, with the same PAW files. A threshold shift is the vacuum step of a blank, which is the same stack with a layer of HfO₂, less this stack's. The learned potential is poor for open 4f shells, so it melted La in place of Pm, and only the DFT relaxation tells the two apart. There Pm is trivalent, with its 4f electrons held in the core, so their levels are left out of the gap.", "check_against_measurements": "This method missed its check: for six elements, differences between mean shifts were 0.32 V off, where 0.25 was allowed and predicting no change gives 0.44. That supports a large change's direction, and not its size. The other quantities are unchecked. No measured shift was compared for Pm. No measured shift was compared for Sn.", "limits": "There is no silicon channel, gate metal or fixed charge, and the layer was put at the interface by hand. The potentials have no explicit long-range electrostatics. PET-MAD's energies favour large dipoles more than r²SCAN's do, so it probably exaggerates differences between layers. The slab's free faces can set its gap. The melt's height is fixed by an assumed volume for each oxide, which the added thickness mostly repeats.", "note": "This is one small glass. Its step scatters from glass to glass by 0.6 to 1.2 V, depending on the layer, so only the mean of many is a prediction. A state's shares are as our DFT code divides it among the atoms, and another division would give other shares.", "caution": "Some of these results are doubtful; see the notes after them.", "zero_of_the_shifts": "The blank only adds HfO₂ to HfO₂, which should shift nothing, yet its vacuum step lies 0.26 ± 0.05 V from that of the stack with no layer, for an unknown cause. So the zero of these shifts is unsure by about that much, and those from the blank were mostly more negative than the measured ones.", "threshold_shift_of_all_cells_V": {"mean": -0.425, "standard_error": 0.08, "cells": 123, "mean_from_the_stack_with_no_layer": -0.168}, "r2SCAN": {"vacuum_step_hafnia_less_silica_eV": 1.19, "slab_gap_eV": 2.754, "highest_filled_state_shares": {"O": 0.95, "Si": 0.0, "Hf": 0.05, "Pm": 0.0, "Sn": 0.0}, "lowest_empty_state_shares": {"O": 0.64, "Si": 0.3, "Hf": 0.0, "Pm": 0.01, "Sn": 0.05}, "threshold_shift_V": -3.189, "largest_force_left_eV_per_angstrom": 0.924, "dopants": {"Pm": {"effective_coordination_number": 5.77, "oxygen_bond_angstrom": 2.381, "share_of_its_oxygens_on_Si": 0.37, "share_of_its_oxygens_on_Hf": 0.7}, "Sn": {"effective_coordination_number": 5.2, "oxygen_bond_angstrom": 2.042, "share_of_its_oxygens_on_Si": 0.5, "share_of_its_oxygens_on_Hf": 0.3}}, "Si_O_Si_bridges": 41, "oxygens_on_one_Si": 13, "O_O_bonds": 0}, "HSE06_on_that_structure": {"vacuum_step_hafnia_less_silica_eV": 1.186, "slab_gap_eV": 3.702}, "structure_from_the_learned_potentials": {"cell_angstrom": [10.5, 10.5, 29.0], "elements": "O O O O Si O O Si O O O Si O O Si O O Si O O O O O O O O O O Si O Si O Si O O Si O Si O O O O Si O Si O O Si O O Si Si Si O O Si O O O O O Si Si O Si Si O Si Si Si O O O O O O O O O O O Hf Hf O Hf Hf O O O O O O O O O O O O O Hf O Hf O Hf O O O Hf O O O O Hf O O O O O Hf O Hf O Hf Hf Hf Hf Hf Hf Hf Hf O O O Hf Hf O O Hf O O O Hf O Hf O Pm O Sn Pm O O Pm Pm O O O Sn O O O O Pm O O Pm", "tags": "101111010100111100110011010010011000100010010101010101110000000101001001112111112221212111222121222222121211122211112212112111112122122222221112111111111111111111111", "positions_angstrom": [[1.292, 1.871, 9.904], [8.316, 8.392, 5.398], [5.324, 7.03, 15.472], [0.453, 0.791, 12.148], [1.411, 2.007, 11.542], [8.772, 6.078, 17.447], [6.318, 6.711, 5.22], [5.079, 3.716, 10.088], [1.421, 1.264, 5.474], [4.454, 0.215, 10.617], [6.534, 1.057, 5.899], [5.37, 5.598, 5.911], [2.299, 8.555, 14.178], [4.484, 5.037, 9.377], [2.503, 7.55, 12.962], [7.857, 3.911, 12.02], [9.181, 1.003, 5.54], [1.27, 0.757, 8.771], [1.479, 6.295, 12.878], [6.627, 3.211, 9.882], [0.269, 9.429, 5.674], [5.67, 9.144, 5.706], [9.1, 7.565, 12.211], [3.029, 7.376, 9.086], [2.613, 5.385, 7.515], [6.349, 5.675, 13.315], [7.86, 4.992, 8.076], [8.038, 2.604, 7.256], [5.494, 6.918, 13.845], [3.978, 0.631, 5.674], [2.709, 4.539, 6.13], [9.06, 6.106, 10.066], [1.974, 8.282, 10.029], [3.137, 3.019, 6.428], [5.168, 0.045, 7.972], [8.206, 8.943, 8.299], [1.656, 9.792, 9.417], [0.126, 0.5, 6.057], [1.202, 4.577, 5.538], [2.591, 0.856, 7.844], [2.955, 1.782, 12.062], [9.595, 8.329, 7.72], [6.825, 8.054, 5.981], [3.982, 6.78, 13.182], [2.78, 1.459, 6.343], [4.352, 2.451, 9.232], [8.992, 4.563, 5.736], [9.41, 7.59, 10.615], [10.44, 6.802, 5.746], [4.733, 3.989, 11.623], [10.389, 5.257, 6.219], [9.347, 1.11, 12.476], [3.793, 6.082, 8.355], [8.562, 1.549, 11.113], [9.272, 3.579, 9.764], [4.403, 0.916, 12.244], [3.939, 5.173, 5.243], [8.042, 10.459, 7.733], [7.034, 8.044, 7.61], [0.086, 0.824, 7.67], [4.993, 6.322, 7.312], [9.786, 8.22, 6.105], [7.77, 4.099, 6.726], [8.424, 8.72, 9.893], [9.235, 4.966, 8.945], [4.453, 0.866, 9.173], [6.305, 4.276, 6.068], [5.329, 0.082, 6.349], [8.046, 3.033, 10.68], [7.97, 1.132, 6.621], [10.423, 5.112, 7.853], [0.47, 7.708, 10.203], [6.623, 7.204, 18.694], [5.876, 5.039, 17.454], [5.654, 7.0, 23.726], [8.748, 1.559, 18.348], [4.739, 3.587, 19.976], [4.848, 1.515, 17.864], [4.452, 10.437, 20.087], [1.598, 7.025, 19.858], [8.416, 1.749, 21.964], [1.696, 8.746, 23.352], [4.282, 10.497, 22.253], [1.943, 9.252, 18.712], [9.53, 3.499, 22.253], [5.604, 5.282, 19.517], [5.694, 5.244, 21.77], [9.786, 8.781, 17.809], [8.379, 6.681, 14.877], [9.465, 6.994, 20.108], [8.095, 6.995, 23.778], [2.844, 10.497, 23.777], [3.167, 5.247, 21.965], [3.182, 5.356, 17.838], [0.403, 6.999, 23.724], [5.779, 1.749, 12.394], [5.654, 3.496, 23.728], [0.446, 8.745, 21.767], [2.844, 3.496, 23.78], [1.695, 5.246, 23.352], [8.095, 10.496, 23.777], [6.948, 8.746, 23.354], [9.764, 0.749, 16.039], [1.696, 1.744, 23.353], [0.146, 5.494, 15.362], [0.444, 5.247, 21.766], [9.966, 10.441, 20.117], [0.288, 8.548, 19.653], [4.424, 7.008, 20.036], [3.167, 1.748, 21.964], [8.418, 8.746, 21.963], [8.415, 5.248, 21.962], [6.915, 6.654, 16.792], [0.978, 3.442, 12.072], [9.47, 2.295, 13.589], [2.292, 3.698, 15.598], [8.095, 3.498, 23.78], [5.694, 1.739, 21.77], [2.878, 7.313, 18.493], [0.444, 1.738, 21.768], [8.4, 10.211, 17.42], [7.389, 4.413, 19.503], [6.947, 1.745, 23.354], [5.647, 8.785, 19.572], [9.978, 7.293, 16.272], [9.221, 5.166, 19.282], [3.236, 0.314, 18.361], [1.401, 4.918, 16.876], [4.281, 3.498, 22.257], [10.453, 1.797, 19.448], [2.844, 6.996, 23.778], [5.695, 8.744, 21.77], [4.406, 8.818, 17.944], [9.532, 10.498, 22.251], [6.947, 5.246, 23.355], [3.167, 8.747, 21.963], [0.404, 3.499, 23.722], [4.282, 6.999, 22.254], [5.654, 10.498, 23.726], [0.403, 10.497, 23.724], [1.76, 1.608, 18.682], [8.304, 8.486, 13.88], [1.328, 7.01, 17.067], [9.532, 6.997, 22.251], [10.086, 8.72, 14.88], [9.523, 5.141, 13.419], [7.513, 8.669, 16.232], [6.173, 3.659, 13.175], [5.09, 9.732, 15.538], [3.025, 0.136, 16.314], [8.621, 10.383, 13.197], [1.308, 10.43, 14.857], [4.406, 3.444, 16.678], [7.493, 3.603, 14.828], [6.282, 8.332, 13.532], [7.052, 10.045, 18.929], [8.381, 1.908, 15.255], [2.608, 8.352, 11.51], [9.646, 3.417, 20.251], [4.164, 10.474, 13.489], [4.654, 3.518, 14.401], [2.804, 4.356, 13.298], [0.129, 4.175, 18.134], [7.002, 0.736, 16.027], [6.48, 1.905, 19.528]]}, "structure_after_r2SCAN": {"cell_angstrom": [10.5, 10.5, 29.0], "elements": "O O O O Si O O Si O O O Si O O Si O O Si O O O O O O O O O O Si O Si O Si O O Si O Si O O O O Si O Si O O Si O O Si Si Si O O Si O O O O O Si Si O Si Si O Si Si Si O O O O O O O O O O O Hf Hf O Hf Hf O O O O O O O O O O O O O Hf O Hf O Hf O O O Hf O O O O Hf O O O O O Hf O Hf O Hf Hf Hf Hf Hf Hf Hf Hf O O O Hf Hf O O Hf O O O Hf O Hf O Pm O Sn Pm O O Pm Pm O O O Sn O O O O Pm O O Pm", "tags": "101111010100111100110011010010011000100010010101010101110000000101001001112111112221212111222121222222121211122211112212112111112122122222221112111111111111111111111", "positions_angstrom": [[1.268, 1.887, 9.869], [8.316, 8.392, 5.398], [4.926, 7.015, 15.291], [0.369, 0.6, 11.972], [1.297, 1.884, 11.524], [8.572, 5.49, 16.821], [6.318, 6.711, 5.22], [5.047, 3.692, 10.083], [1.421, 1.264, 5.474], [4.24, 0.153, 10.51], [6.534, 1.057, 5.899], [5.37, 5.598, 5.911], [1.863, 8.211, 13.885], [4.47, 5.037, 9.377], [2.307, 7.296, 12.684], [7.786, 3.812, 12.098], [9.181, 1.003, 5.54], [1.27, 0.757, 8.771], [1.377, 6.019, 12.334], [6.612, 3.256, 9.856], [0.269, 9.429, 5.674], [5.67, 9.144, 5.706], [9.178, 7.48, 12.13], [3.024, 7.412, 8.963], [2.613, 5.385, 7.515], [6.004, 5.325, 13.725], [7.86, 4.992, 8.076], [8.038, 2.604, 7.256], [5.193, 6.728, 13.718], [3.978, 0.631, 5.674], [2.709, 4.539, 6.13], [9.06, 6.116, 10.038], [1.946, 8.266, 9.911], [3.137, 3.019, 6.428], [5.168, 0.045, 7.972], [8.206, 8.943, 8.299], [1.642, 9.789, 9.356], [0.126, 0.5, 6.057], [1.202, 4.577, 5.538], [2.591, 0.856, 7.844], [2.846, 1.703, 12.04], [9.595, 8.329, 7.72], [6.825, 8.054, 5.981], [3.754, 6.492, 12.961], [2.78, 1.459, 6.343], [4.344, 2.448, 9.18], [8.992, 4.563, 5.736], [9.416, 7.622, 10.564], [10.44, 6.802, 5.746], [4.67, 3.893, 11.61], [10.389, 5.257, 6.219], [9.222, 0.823, 12.33], [3.793, 6.082, 8.355], [8.517, 1.535, 11.028], [9.242, 3.62, 9.828], [4.278, 0.768, 12.158], [3.939, 5.173, 5.243], [8.042, 10.459, 7.733], [7.034, 8.044, 7.61], [0.086, 0.824, 7.67], [4.993, 6.322, 7.312], [9.786, 8.22, 6.105], [7.77, 4.099, 6.726], [8.393, 8.725, 9.874], [9.235, 4.966, 8.945], [4.352, 0.86, 9.114], [6.305, 4.276, 6.068], [5.329, 0.082, 6.349], [7.989, 3.021, 10.702], [7.97, 1.132, 6.621], [10.423, 5.112, 7.853], [0.436, 7.721, 10.026], [6.4, 6.591, 18.07], [5.495, 4.514, 16.804], [5.424, 6.445, 23.055], [8.121, 1.294, 17.491], [4.509, 2.981, 19.129], [4.824, 0.798, 17.124], [4.323, 9.942, 19.473], [1.496, 6.562, 19.31], [8.186, 1.193, 21.293], [1.466, 8.19, 22.681], [4.052, 9.942, 21.582], [1.708, 8.773, 18.061], [9.3, 2.943, 21.582], [5.368, 4.749, 18.853], [5.464, 4.688, 21.099], [9.508, 8.056, 17.384], [8.34, 6.432, 14.295], [9.304, 6.388, 19.46], [7.865, 6.439, 23.108], [2.614, 9.941, 23.106], [2.937, 4.692, 21.294], [2.836, 4.782, 17.326], [0.173, 6.443, 23.053], [5.677, 1.573, 12.221], [5.424, 2.941, 23.057], [0.216, 8.189, 21.096], [2.614, 2.941, 23.109], [1.465, 4.691, 22.681], [7.865, 9.94, 23.106], [6.718, 8.19, 22.683], [10.008, 0.498, 16.26], [1.466, 1.189, 22.682], [0.091, 5.143, 14.739], [0.214, 4.692, 21.095], [9.661, 10.01, 19.16], [0.118, 8.0, 19.06], [4.224, 6.466, 19.392], [2.937, 1.192, 21.293], [8.188, 8.19, 21.292], [8.185, 4.692, 21.291], [6.681, 6.029, 16.139], [0.828, 3.297, 12.07], [9.418, 1.693, 13.685], [2.029, 3.182, 15.13], [7.865, 2.942, 23.109], [5.464, 1.183, 21.1], [2.688, 6.797, 17.87], [0.214, 1.182, 21.097], [8.307, 9.584, 16.998], [7.133, 3.851, 18.863], [6.717, 1.189, 22.684], [5.482, 8.205, 18.96], [9.757, 6.845, 15.76], [8.943, 4.563, 18.666], [3.046, -0.215, 17.867], [1.088, 4.399, 16.319], [4.051, 2.942, 21.586], [10.258, 1.355, 18.407], [2.614, 6.441, 23.107], [5.465, 8.189, 21.099], [4.184, 8.367, 17.424], [9.302, 9.942, 21.58], [6.717, 4.691, 22.684], [2.937, 8.191, 21.292], [0.174, 2.943, 23.051], [4.052, 6.443, 21.583], [5.424, 9.942, 23.055], [0.173, 9.941, 23.053], [1.762, 1.243, 18.224], [8.028, 8.455, 13.747], [1.077, 6.488, 16.597], [9.302, 6.442, 21.58], [9.761, 8.688, 14.832], [9.684, 5.238, 12.738], [7.295, 8.068, 15.915], [6.112, 3.33, 13.287], [4.975, 9.48, 15.316], [2.818, -0.22, 15.859], [8.49, 9.961, 12.542], [1.071, 10.165, 14.576], [3.95, 2.842, 16.459], [7.311, 3.129, 14.89], [6.072, 8.016, 13.236], [6.887, 9.51, 18.408], [8.417, 1.633, 15.453], [2.584, 8.254, 11.37], [9.446, 2.795, 19.531], [4.052, 10.223, 13.3], [4.45, 3.04, 14.267], [2.763, 4.108, 13.121], [-0.277, 3.414, 17.318], [7.368, -0.087, 15.225], [6.196, 1.334, 18.917]]}, "notes_on_the_results": {"known_limit": "Where our DFT code holds a lanthanide's 4f shell in the core, it uses pslibrary's PAW files with an added f projector. That projector was set by agreement with VASP, so a repeat in VASP isn't wholly independent. "}, "run_times": ["melt and quench of 2 cells with the learned potential PET-MAD, 64 runs (165 atoms): 2,199 to 6,314 s each on 4 vCPUs (AMD EPYC, Intel Xeon).", "r²SCAN relaxation in our DFT code, 126 runs (165 atoms): 157 to 1,215 s each on 16 vCPUs (AMD EPYC, Intel Xeon).", "HSE06 single point in our DFT code, 4 runs (165 atoms): 413 to 1,012 s each on 16 vCPUs (AMD EPYC, Intel Xeon)."]}